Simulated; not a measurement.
{"formula": "Sc2ZrPd", "space_group": "P4/mmm", "property": "magnetic moments under pressure", "method": {"name": "r²SCAN, from cells of slightly less and more volume with the shape and atoms relaxed, at 0 K", "program": "dft", "known_error": "In our tests of r²SCAN on three strongly magnetic metals, the net moment's fall with pressure was within 12% of the measured one in two of them, but three times too small in YFe₂, and in 29 crystals whose d ln m/d ln V was 1 or more, another meta-GGA found no magnetic order in half, and typically differed by a factor of two in the rest."}, "caution": "The crystal's structure or ground state is in some doubt; see the notes after the results.", "structure": {"cell": {"a": 3.323, "c": 7.557}, "sites": [["Sc", "2g", 0, 0, 0.288], ["Zr", "1c", 0.5, 0.5, 0], ["Pd", "1d", 0.5, 0.5, 0.5]], "relaxed_in": "r²SCAN", "starting_structure": "a calculated one from the Alexandria database"}, "values": {"log_moment_slope_with_log_volume": 4.07, "hydrostatic_bulk_modulus_GPa": 83.4}, "ground_state": {"method": "r²SCAN", "program": "dft", "energy_above_hull_meV_per_atom": 65, "magnetic_order": "antiferromagnetic"}, "notes_on_the_results": {"notes": ["With 2% less and more volume (steps of 0.02 in ln V), and the shape and atoms relaxed, in the same magnetic order, the pressure changes by +1.72 and −1.62 GPa, which is a bulk modulus of 83.4 GPa. Each 1% of volume changes a by 0.23% and c by 0.53%.", "The integral of the spin density's size, which is 0.28 μB per atom, changes by −9.16% when squeezed and by +7.12% when stretched, so d ln m/d ln V is 4.07.", "The remaining notes are on the crystal's structure and ground state.", "Only some starts reach its moments, and DFT often gives such a metal moments that the real one lacks, so this one's may not be real."]}, "run_times": {"this_property": ["r²SCAN relaxation in a fixed cell, 5 runs (8 atoms, 512 k-points, spin-polarised): from 12 s (1 step) to 19 s (2 steps) on 16 vCPUs (AMD EPYC), summing to 79 s."]}}